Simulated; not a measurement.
{"material": "amorphous SiO₂/largely crystalline HfO₂ with an oxide layer of 75% B and 25% Pm", "family": "dipole layers between amorphous silica and largely crystalline hafnia", "design": {"dopant": "B", "codopant": "Pm", "share": 25}, "added_cations_1e14_per_cm2": {"B": 5.44, "Pm": 1.81}, "method": "Learned potentials made this structure. NEP89 quenched the two films, and PET-MAD relaxed them, and then, with every mass set to 25 u, melted the middle of the stack at 5000 K, held it at 3200 K for 4.5 ps, cooled it to 1400 K in 9 ps and then to 100 K, and relaxed it. r²SCAN in our DFT code at 500 eV (PAW, Γ point, dipole correction) then relaxed it for up to 12 steps, towards 0.12 eV/Å. Atoms tagged 0 stayed where the potentials put them, and those tagged 2 moved as one body. The undoped stacks' and crystalline oxides' values were calculated beforehand in our DFT code, with the same PAW files. A threshold shift is the vacuum step of a blank, which is the same stack with a layer of HfO₂, less this stack's. The learned potential is poor for open 4f shells, so it melted La in place of Pm, and only the DFT relaxation tells the two apart. There Pm is trivalent, with its 4f electrons held in the core, so their levels are left out of the gap.", "check_against_measurements": "This method missed its check: for six elements, differences between mean shifts were 0.32 V off, where 0.25 was allowed and predicting no change gives 0.44. That supports a large change's direction, and not its size. The other quantities are unchecked. No measured shift was compared for B. No measured shift was compared for Pm.", "limits": "There is no silicon channel, gate metal or fixed charge, and the layer was put at the interface by hand. The potentials have no explicit long-range electrostatics. PET-MAD's energies favour large dipoles more than r²SCAN's do, so it probably exaggerates differences between layers. The slab's free faces can set its gap. The melt's height is fixed by an assumed volume for each oxide, which the added thickness mostly repeats.", "note": "This is one small glass. Its step scatters from glass to glass by 0.6 to 1.2 V, depending on the layer, so only the mean of many is a prediction. A state's shares are as our DFT code divides it among the atoms, and another division would give other shares.", "caution": "Some of these results are doubtful; see the notes after them.", "zero_of_the_shifts": "The blank only adds HfO₂ to HfO₂, which should shift nothing, yet its vacuum step lies 0.26 ± 0.05 V from that of the stack with no layer, for an unknown cause. So the zero of these shifts is unsure by about that much, and those from the blank were mostly more negative than the measured ones.", "threshold_shift_of_all_cells_V": {"mean": -0.311, "standard_error": 0.077, "cells": 128, "mean_from_the_stack_with_no_layer": -0.047}, "r2SCAN": {"vacuum_step_hafnia_less_silica_eV": -0.774, "slab_gap_eV": 4.161, "highest_filled_state_shares": {"Si": 0.01, "O": 0.94, "Hf": 0.0, "B": 0.02, "Pm": 0.04}, "lowest_empty_state_shares": {"Si": 0.01, "O": 0.44, "Hf": 0.51, "B": 0.02, "Pm": 0.02}, "threshold_shift_V": -0.827, "largest_force_left_eV_per_angstrom": 0.051, "dopants": {"B": {"effective_coordination_number": 2.96, "oxygen_bond_angstrom": 1.37, "share_of_its_oxygens_on_Si": 0.19, "share_of_its_oxygens_on_Hf": 0.69}, "Pm": {"effective_coordination_number": 4.6, "oxygen_bond_angstrom": 2.332, "share_of_its_oxygens_on_Si": 0.27, "share_of_its_oxygens_on_Hf": 0.64}}, "Si_O_Si_bridges": 45, "oxygens_on_one_Si": 6, "O_O_bonds": 0}, "structure_from_the_learned_potentials": {"cell_angstrom": [10.5, 10.5, 29.0], "elements": "Si Si Si Si O Si O O O O O O O O Si O Si O O O O Si Si O Si O Si Si O Si O Si O O Si O O Si Si O Si O O O Si O Si O O O O O O O O Si O O O Si O O O O O O Si O O O Si O O O O Hf Hf Hf O O Hf O Hf O Hf O O Hf O O Hf Hf O O Hf Hf O O Hf Hf O O O O Hf O O Hf O Hf O O Hf O O O O O O O Hf O O O O Hf Hf O O O O O Hf Hf O O O O O O O O Hf Hf O O O B O O B B O O O Pm Pm O O B O O B B", "tags": "10110101010010101001100110010000001010010001110011011111001011010101111012222222211112211112212111111122111221212121221211121121221112221212222211111111111111111111", "positions_angstrom": [[6.695, 6.167, 13.017], [0.029, 0.477, 6.353], [5.341, 0.966, 10.421], [1.244, 1.036, 9.92], [0.359, 4.674, 5.714], [9.404, 2.419, 10.983], [9.82, 3.483, 7.736], [8.791, 1.15, 11.763], [0.684, 6.24, 7.923], [7.793, 6.518, 11.897], [0.181, 1.954, 5.701], [3.672, 9.9, 8.005], [9.766, 7.496, 10.287], [10.15, 7.222, 5.725], [4.561, 3.924, 9.619], [7.643, 7.976, 5.803], [10.285, 6.229, 9.331], [6.54, 6.491, 7.601], [8.519, 3.264, 5.433], [5.856, 0.285, 8.993], [3.487, 4.636, 14.197], [5.299, 6.483, 8.613], [2.772, 0.63, 7.404], [2.091, 3.733, 12.131], [7.923, 10.396, 11.251], [7.267, 3.893, 7.655], [9.726, 9.904, 8.874], [2.101, 5.028, 11.196], [4.418, 3.445, 8.104], [9.18, 8.419, 6.229], [9.658, 9.838, 5.554], [4.358, 3.107, 6.534], [4.987, 6.878, 5.522], [2.139, 1.494, 8.632], [1.306, 2.406, 12.504], [1.559, 10.446, 6.561], [5.151, 6.018, 12.58], [0.732, 6.16, 6.293], [6.57, 6.749, 6.012], [5.156, 8.017, 9.264], [3.713, 6.039, 6.185], [9.44, 8.628, 7.848], [3.912, 6.239, 7.789], [5.036, 2.571, 10.45], [4.715, 9.583, 9.165], [2.622, 6.202, 12.207], [8.556, 4.02, 8.61], [9.779, 0.637, 7.798], [6.595, 7.342, 14.213], [0.846, 7.128, 14.906], [2.232, 6.563, 5.792], [0.013, 2.076, 9.886], [5.541, 5.251, 9.655], [8.245, 9.023, 12.008], [8.364, 3.302, 10.092], [9.028, 7.61, 11.759], [7.074, 5.351, 5.362], [8.817, 5.601, 8.933], [10.225, 2.968, 12.292], [9.993, 3.36, 6.124], [0.727, 5.406, 10.405], [1.761, 1.229, 11.452], [3.708, 4.437, 5.837], [0.629, 10.022, 9.704], [3.584, 1.677, 6.445], [6.656, 0.642, 17.476], [7.146, 3.866, 6.03], [3.162, 4.558, 10.078], [4.116, 10.339, 10.533], [8.392, 10.122, 9.734], [3.722, 6.081, 13.422], [5.812, 2.971, 5.8], [6.397, 9.739, 14.557], [0.774, 6.71, 23.585], [7.777, 6.709, 23.578], [4.277, 0.091, 22.107], [6.026, 2.755, 23.208], [7.776, 0.093, 22.109], [6.026, 4.226, 21.815], [9.529, 6.754, 21.622], [9.526, 2.755, 23.214], [8.296, 10.404, 15.689], [6.689, 5.816, 15.913], [6.477, 5.949, 17.936], [1.668, 1.98, 15.992], [6.028, 6.753, 21.622], [9.527, 4.226, 21.824], [5.751, 2.425, 16.765], [2.152, 0.202, 16.978], [4.339, 5.767, 20.036], [7.696, 9.297, 17.81], [7.777, 5.34, 22.105], [7.772, 3.903, 23.635], [9.578, 5.647, 17.885], [0.777, 5.342, 22.11], [7.765, 4.279, 18.56], [4.365, 1.656, 18.097], [7.866, 0.363, 19.935], [0.789, 4.308, 18.105], [2.591, 0.813, 18.833], [2.055, 5.822, 17.702], [6.482, 2.833, 18.796], [2.523, 1.506, 21.625], [2.525, 9.479, 21.824], [9.593, 1.287, 19.511], [1.732, 2.538, 18.218], [5.087, 4.456, 15.974], [0.774, 0.093, 22.111], [6.028, 1.503, 21.625], [5.771, 7.183, 19.417], [2.523, 6.757, 21.627], [3.744, 7.2, 14.573], [4.276, 5.341, 22.106], [7.914, 5.51, 20.063], [4.278, 6.708, 23.581], [3.642, 2.725, 15.705], [9.525, 9.477, 21.819], [4.277, 3.9, 23.633], [4.077, 0.092, 20.035], [6.027, 9.475, 21.818], [5.839, 0.791, 19.36], [0.675, 3.778, 16.176], [0.95, 7.982, 19.415], [0.776, 1.46, 23.586], [1.483, 1.924, 14.004], [9.73, 7.035, 19.54], [2.526, 2.755, 23.211], [5.981, 9.224, 18.9], [7.775, 9.151, 23.635], [0.773, 9.153, 23.636], [0.748, 5.386, 19.952], [3.93, 7.741, 18.497], [2.552, 6.713, 19.491], [2.525, 8.005, 23.212], [4.277, 9.15, 23.635], [0.776, 3.903, 23.638], [9.361, 0.2, 17.731], [7.776, 1.46, 23.584], [10.347, 5.33, 13.672], [4.276, 1.458, 23.58], [2.526, 4.227, 21.822], [9.526, 1.506, 21.628], [6.027, 8.003, 23.208], [9.525, 8.004, 23.208], [10.112, 7.552, 12.93], [9.506, 3.154, 18.816], [6.728, 8.12, 16.331], [9.303, 0.579, 16.394], [6.436, 0.48, 11.505], [9.459, 7.907, 17.33], [7.066, 0.32, 15.116], [6.577, 8.475, 15.01], [0.815, 0.414, 19.89], [10.112, 1.458, 15.839], [7.963, 7.986, 19.364], [2.362, 7.812, 16.267], [9.268, 3.757, 14.647], [8.685, 6.176, 15.784], [6.6, 1.581, 15.088], [0.12, 6.638, 13.856], [7.468, 3.903, 16.541], [7.12, 4.939, 13.98], [4.016, 3.98, 15.25], [9.286, 6.648, 16.89]]}, "structure_after_r2SCAN": {"cell_angstrom": [10.5, 10.5, 29.0], "elements": "Si Si Si Si O Si O O O O O O O O Si O Si O O O O Si Si O Si O Si Si O Si O Si O O Si O O Si Si O Si O O O Si O Si O O O O O O O O Si O O O Si O O O O O O Si O O O Si O O O O Hf Hf Hf O O Hf O Hf O Hf O O Hf O O Hf Hf O O Hf Hf O O Hf Hf O O O O Hf O O Hf O Hf O O Hf O O O O O O O Hf O O O O Hf Hf O O O O O Hf Hf O O O O O O O O Hf Hf O O O B O O B B O O O Pm Pm O O B O O B B", "tags": "10110101010010101001100110010000001010010001110011011111001011010101111012222222211112211112212111111122111221212121221211121121221112221212222211111111111111111111", "positions_angstrom": [[6.865, 6.189, 12.913], [0.029, 0.477, 6.353], [5.368, 0.966, 10.416], [1.236, 1.057, 9.911], [0.359, 4.674, 5.714], [9.426, 2.448, 11.008], [9.82, 3.483, 7.736], [8.843, 1.149, 11.752], [0.684, 6.24, 7.923], [7.978, 6.528, 11.809], [0.181, 1.954, 5.701], [3.672, 9.9, 8.005], [9.854, 7.549, 10.235], [10.15, 7.222, 5.725], [4.565, 3.919, 9.615], [7.643, 7.976, 5.803], [10.297, 6.23, 9.326], [6.54, 6.491, 7.601], [8.519, 3.264, 5.433], [5.864, 0.291, 8.979], [3.71, 4.628, 14.029], [5.299, 6.483, 8.613], [2.772, 0.63, 7.404], [2.095, 3.776, 12.12], [7.958, 10.41, 11.244], [7.267, 3.893, 7.655], [9.726, 9.904, 8.874], [2.133, 5.059, 11.173], [4.418, 3.445, 8.104], [9.18, 8.419, 6.229], [9.658, 9.838, 5.554], [4.358, 3.107, 6.534], [4.987, 6.878, 5.522], [2.139, 1.494, 8.632], [1.358, 2.427, 12.473], [1.559, 10.446, 6.561], [5.328, 6.051, 12.453], [0.732, 6.16, 6.293], [6.57, 6.749, 6.012], [5.159, 8.023, 9.252], [3.713, 6.039, 6.185], [9.44, 8.628, 7.848], [3.912, 6.239, 7.789], [5.049, 2.566, 10.442], [4.724, 9.589, 9.161], [2.771, 6.228, 12.118], [8.556, 4.02, 8.61], [9.779, 0.637, 7.798], [6.763, 7.394, 14.076], [0.972, 7.347, 14.899], [2.232, 6.563, 5.792], [0.028, 2.121, 9.898], [5.544, 5.246, 9.648], [8.314, 9.043, 11.985], [8.379, 3.314, 10.104], [9.163, 7.668, 11.73], [7.074, 5.351, 5.362], [8.817, 5.601, 8.933], [10.25, 2.98, 12.337], [9.993, 3.36, 6.124], [0.741, 5.421, 10.405], [1.796, 1.255, 11.417], [3.708, 4.437, 5.837], [0.619, 10.045, 9.71], [3.584, 1.677, 6.445], [6.911, 0.737, 17.308], [7.146, 3.866, 6.03], [3.153, 4.532, 10.039], [4.153, 10.332, 10.543], [8.387, 10.137, 9.715], [3.905, 6.092, 13.3], [5.812, 2.971, 5.8], [6.632, 9.797, 14.402], [1.023, 6.831, 23.424], [8.027, 6.83, 23.417], [4.526, 0.212, 21.946], [6.276, 2.876, 23.047], [8.026, 0.214, 21.948], [6.276, 4.347, 21.654], [9.778, 6.875, 21.461], [9.775, 2.876, 23.053], [8.542, 10.477, 15.518], [6.855, 5.901, 15.793], [6.701, 6.033, 17.812], [1.856, 2.085, 15.895], [6.277, 6.874, 21.461], [9.776, 4.347, 21.663], [6.01, 2.487, 16.593], [2.347, 0.33, 16.884], [4.552, 5.919, 19.87], [7.911, 9.392, 17.665], [8.026, 5.461, 21.944], [8.022, 4.024, 23.474], [9.817, 5.759, 17.706], [1.026, 5.463, 21.949], [8.016, 4.353, 18.4], [4.63, 1.746, 17.935], [8.108, 0.448, 19.771], [1.04, 4.452, 17.945], [2.843, 0.974, 18.712], [2.3, 5.966, 17.516], [6.747, 2.912, 18.646], [2.772, 1.627, 21.464], [2.775, 9.6, 21.663], [9.827, 1.387, 19.344], [2.028, 2.714, 18.082], [5.288, 4.517, 15.836], [1.024, 0.214, 21.95], [6.278, 1.624, 21.464], [5.972, 7.31, 19.253], [2.772, 6.878, 21.466], [3.938, 7.185, 14.478], [4.526, 5.462, 21.945], [8.238, 5.582, 19.896], [4.528, 6.828, 23.419], [3.86, 2.758, 15.558], [9.775, 9.598, 21.658], [4.527, 4.021, 23.472], [4.319, 0.221, 19.889], [6.277, 9.596, 21.657], [6.083, 0.892, 19.204], [0.898, 3.908, 16.031], [1.114, 8.073, 19.225], [1.025, 1.581, 23.424], [1.654, 1.916, 13.935], [9.892, 7.126, 19.389], [2.776, 2.876, 23.05], [6.167, 9.33, 18.71], [8.024, 9.272, 23.474], [1.023, 9.274, 23.475], [1.006, 5.494, 19.787], [4.104, 7.874, 18.295], [2.746, 6.86, 19.332], [2.774, 8.126, 23.051], [4.526, 9.271, 23.473], [1.026, 4.024, 23.477], [9.586, 0.298, 17.569], [8.026, 1.581, 23.423], [10.627, 5.48, 13.633], [4.525, 1.579, 23.418], [2.776, 4.348, 21.66], [9.775, 1.627, 21.467], [6.276, 8.124, 23.047], [9.775, 8.125, 23.047], [10.253, 7.678, 12.891], [9.764, 3.246, 18.643], [6.887, 8.194, 16.189], [9.497, 0.702, 16.243], [6.475, 0.499, 11.493], [9.545, 8.008, 17.186], [7.315, 0.381, 14.944], [6.772, 8.534, 14.865], [1.054, 0.552, 19.734], [10.244, 1.666, 15.727], [8.132, 8.096, 19.265], [2.636, 7.873, 16.15], [9.489, 3.96, 14.62], [8.86, 6.254, 15.629], [6.847, 1.642, 14.916], [0.309, 6.801, 13.842], [7.7, 3.99, 16.386], [7.319, 4.978, 13.877], [4.235, 4.003, 15.1], [9.46, 6.748, 16.73]]}, "notes_on_the_results": {"known_limit": "Where our DFT code holds a lanthanide's 4f shell in the core, it uses pslibrary's PAW files with an added f projector. That projector was set by agreement with VASP, so a repeat in VASP isn't wholly independent. "}, "run_times": ["melt and quench of 2 cells with the learned potential PET-MAD, 64 runs (164 atoms): 3,337 to 7,454 s each on 4 vCPUs (AMD EPYC).", "r²SCAN relaxation in our DFT code, 128 runs (164 atoms): 127 to 736 s each on 16 vCPUs (AMD EPYC, Intel Xeon).", "HSE06 single point in our DFT code, 4 runs (164 atoms): 388 to 731 s each on 16 vCPUs (AMD EPYC, Intel Xeon)."]}